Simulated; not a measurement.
{"formula": "RaBOF3", "space_group": "P2_1/c", "property": "electric field gradients and quadrupole couplings", "method": {"name": "r²SCAN", "program": "dft", "known_error": "In our tests on 74 crystals, 83 quadrupole couplings of various elements lay typically 10% from the measured ones, and within 25% four times in five, though small ones can be far off."}, "notes": ["The gradients are for atoms at rest. Vzz is the tensor's principal value of largest size. A coupling is the size of eQVzz/h, for the isotope's tabulated quadrupole moment Q (Stone, IAEA, INDC(NDS)-0833, 2021). A site's number counts its element's sites in the structure's order.", "We haven't compared a gradient at Ra with measurement, so the known error doesn't cover it.", "The values leave out spin–orbit coupling.", "The remaining notes are on the crystal's structure and ground state.", "Nearly all the compounds of Ra from which the hull is built are copies of like elements' compounds, so a missing competing phase is likelier than usual.", "The gap of a halide in r²SCAN is typically 25 to 35% too narrow, by our tests."], "structure": {"cell": {"a": 4.712, "b": 15.592, "c": 4.508, "beta": 92.32}, "sites": [["Ra", "4e", 0.2367, 0.0952, 0.2574], ["B", "4e", 0.2843, 0.7115, 0.6942], ["O", "4e", 0.206, 0.7208, 0.3859], ["F", "4e", 0.1707, 0.6298, 0.786], ["F", "4e", 0.2598, 0.5032, 0.2585], ["F", "4e", 0.4064, 0.1986, 0.7705]], "relaxed_in": "r²SCAN", "starting_structure": "a guess, made by putting other elements into another crystal's structure, with its cell estimated from like compounds, by learned potentials and a fit to DFT's volumes"}, "values": {"sites": {"Ra": {"Vzz_1e21_V_per_m2": 13.6, "asymmetry": 0.26}, "B": {"Vzz_1e21_V_per_m2": -1.13, "asymmetry": 0.68, "Vzz_axis": "at 34° to its shortest bond (to O)", "isotope": "11B", "quadrupole_coupling_size_MHz": 1.11, "highest_NQR_line_MHz": 0.598}, "O": {"Vzz_1e21_V_per_m2": 10.0, "asymmetry": 0.45, "isotope": "17O", "quadrupole_coupling_size_MHz": 6.19, "highest_NQR_line_MHz": 1.79}, "F1": {"Vzz_1e21_V_per_m2": 13.4, "asymmetry": 0.06}, "F2": {"Vzz_1e21_V_per_m2": 0.62, "asymmetry": 0.18}, "F3": {"Vzz_1e21_V_per_m2": 12.8, "asymmetry": 0.06}}}, "ground_state": {"method": "r²SCAN", "program": "dft", "energy_above_hull_meV_per_atom": 0, "magnetic_order": "none"}, "notes_on_the_results": {"notes": ["By Löwdin's projections, B's p orbital along the axis of Vzz holds 0.62 electrons, and the two across it 0.53 each on average. These counts move charge from anions to cations, so they compare only between sites with like neighbours, and to about 0.03 electron. In our tests an imbalance of under 0.2 electron followed the gradient poorly."]}, "run_times": {"this_property": ["r²SCAN single point with electric field gradients (24 atoms, 112 k-points): 25 s on 16 vCPUs (Intel Xeon).", "r²SCAN single point (24 atoms, 112 k-points): 31 s on 16 vCPUs (Intel Xeon).", "Together these used 15 vCPU-minutes."]}}